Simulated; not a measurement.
{"formula": "Mn2NiGa", "space_group": "F-43m", "property": "magnetocrystalline anisotropy and orbital moments", "method": {"name": "r²SCAN with spin–orbit coupling, by second variation with a local stand-in for r²SCAN's exchange–correlation kernel in the spins' response", "program": "dft", "known_error": "We haven't tested its orbital moments against measurements."}, "notes": ["In the calculated order, spins are opposed in all of the Mn1–Mn2 pairs at 2.56 Å. An element's sites are numbered as they come in the structure. The real crystal's pattern can be another.", "Orbital moments are means over a site's atoms, within atomic spheres, in second variation, and positive where parallel to the atom's spin.", "The finest k-mesh has 729 points, with 42 empty bands and a smearing of 0.1 eV.", "The remaining notes are on the crystal's structure and ground state.", "r²SCAN can give a metal moments that are too large, or that the real one lacks, and can choose the wrong order.", "r²SCAN's large moments on Mn made several metals' volumes over 5% too large in our tests."], "caution": "The crystal's structure or ground state is in some doubt; see the notes after the results.", "values": {"anisotropy_constant_MJ_per_m3": null, "spin_magnetisation_T": 0.1, "orbital_moments_μB": {"spins along a": {"Mn1": 0.007, "Mn2": 0.009, "Ni": 0.006}}}, "structure": {"cell": {"a": 5.916}, "sites": [["Mn", "4a", 0, 0, 0], ["Mn", "4c", 0.25, 0.25, 0.25], ["Ni", "4b", 0.5, 0.5, 0.5], ["Ga", "4d", 0.75, 0.75, 0.75]], "relaxed_in": "r²SCAN", "starting_structure": "a calculated one from the Alexandria database"}, "ground_state": {"method": "r²SCAN", "program": "dft", "energy_above_hull_meV_per_atom": 33, "magnetic_order": "ferrimagnetic"}, "notes_on_the_results": {"notes": ["Spin–orbit coupling is added to the collinear state by second variation. In r²SCAN the spin moments within atomic spheres are Mn1 −3.46, Mn2 3.69, Ni 0.15 μB.", "The crystal and its order are cubic, so to second order in the coupling no direction is favoured. The fourth-order constant that is left isn't calculated. In a metal it is usually some hundredths of a MJ/m³, but can be much more where an atom has a large orbital moment.", "The remaining notes are on the crystal's structure and ground state.", "Another structure of this formula, one from the Materials Project in space group I-4m2, lies 7 meV per atom below the crystal."]}, "run_times": {"this_property": ["r²SCAN single point with force-theorem magnetic anisotropy (4 atoms, 9×9×9 k-mesh, spin-polarised): 27 s on 4 vCPUs (Intel Xeon)."]}}